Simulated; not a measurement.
{"formula": "Rb2CaSnO4", "space_group": "I-4", "property": "Bader charges", "method": {"name": "r²SCAN, with Bader's analysis of the density", "program": "our DFT code", "known_error": "In our tests on over 100 crystals, our DFT code's and VASP's mean charges of an element differed by 0.01 e in the median, and by about 0.3 e at most, in perchlorates, where our DFT code's match a calculation with all the electrons."}, "notes": ["A Bader charge is not an oxidation state: in a salt it's usually smaller, and in an alloy it also counts how the atoms share the space.", "Our own script averages the atoms' charges, and gives any maximum of the density on a bond between two like atoms of a non-metal or metalloid to those atoms.", "The values leave out spin–orbit coupling.", "The remaining notes are on the crystal's structure and ground state.", "The gap in r²SCAN is typically 20 to 30% too narrow, by our tests."], "values": {"mean_charges_e": {"Rb": 0.84, "Ca": 1.56, "Sn": 2.31, "O": -1.39}, "mean_basin_volumes_Å3": {"Rb": 26.9, "Ca": 13.8, "Sn": 14.4, "O": 20.3}}, "structure": {"cell": {"a": 6.218, "c": 8.441}, "sites": [["Rb", "2a", 0, 0, 0], ["Rb", "2c", 0, 0.5, 0.25], ["Ca", "2b", 0, 0, 0.5], ["Sn", "2d", 0, 0.5, 0.75], ["O", "8g", 0.1472, 0.2751, 0.6277]], "relaxed_in": "r²SCAN", "starting_structure": "a calculated one from the Alexandria database"}, "ground_state": {"method": "r²SCAN", "program": "our DFT code", "energy_above_hull_meV_per_atom": 66, "magnetic_order": "none"}, "run_times": {"this_property": ["Our DFT code, r²SCAN single point with Bader charges (8 atoms, 6×6×6 k-mesh): 18 s on 4 vCPUs (Intel Xeon)."]}}